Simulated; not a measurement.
{"formula": "AgMo6S8", "space_group": "R-3", "property": "surface energy and work function", "of": {"face": "(1 0 -1 1)", "termination": "half a plane of Ag, with S at 0.85 Å beneath it as cut"}, "method": {"name": "r²SCAN on a slab", "program": "dft", "known_error": "In our r²SCAN tests, work functions were 0.2 eV too low on average and up to 0.7 (37 faces of 16 crystals), and five elements' mean surface energies within 21% of measurement; compounds' are untested."}, "notes": ["The surface stress is rough: in our test on one face of a metal, it went from 0.8 to 1.9 N/m with the mesh and the thickness.", "The cut leaves half of one plane on each side, and a face that ends in a whole plane can have very different values.", "The cut breaks 4.7 Mo–S (2.47 Å), 2.4 Ag–S (2.41 Å) and 2.4 Mo–Mo (3.21 Å) bonds per nm², besides 7.1 Ag–S (3.22 Å) contacts, for the two new faces together.", "The slab is bare and stoichiometric. A learned potential (PET-OMat) chose its cut and starting positions, from which r²SCAN relaxed it. A reconstruction may have been missed, and no other thickness was tried."], "caution": "Some of these results are doubtful; see the notes after them.", "structure": {"cell": {"a": 9.368, "c": 10.828}, "sites": [["Ag", "3a", 0, 0, 0], ["Mo", "18f", 0.0136, 0.1729, 0.3929], ["S", "6c", 0, 0, 0.2223], ["S", "18f", 0.0192, 0.3821, 0.2514]], "relaxed_in": "r²SCAN", "starting_structure": "a calculated one from the Materials Project", "slab": {"atoms": 60, "thickness_A": 13.0, "surface_cell": {"a": 6.5, "b": 13.0, "gamma": 87.8}}}, "values": {"surface_energy_J_per_m2": 0.49, "work_function_eV": 5.1, "tensile_surface_stress_averaged_over_directions_N_per_m": -0.8, "outer_atoms_move_out_from_slab_middle_A": {"Ag": -1.31}}, "ground_state": {"method": "r²SCAN", "program": "dft", "energy_above_hull_meV_per_atom": 31, "magnetic_order": "none"}, "notes_on_the_results": {"notes": ["Relaxing forms new Ag–S bonds of 2.45 Å in place of severed ones.", "It moves Ag atoms by up to 1.4 Å, so the values are of a face that has rearranged, and may no longer end as it was cut.", "Another cut of this face gives 0.52 J/m², as the mean of its two sides."]}, "run_times": {"this_property": ["The learned potential PET-OMat, first guess at the structure, which DFT may not use (15 atoms): 7 s on 4 vCPUs (Intel Xeon).", "The learned potential PET-OMat, screening and relaxations of candidate slabs, 3 runs (at most 112 atoms): from 2.2 min (1 face) to 6.1 min (13 faces) on 16 vCPUs (AMD EPYC), summing to 11 min.", "r²SCAN relaxation in a fixed cell, 4 runs (cell with vacuum): from 88 s (45 atoms, 24 k-points, 9 steps) to 2.5 min (60 atoms, 18 k-points, 10 steps) on 16 vCPUs (AMD EPYC), summing to 7.1 min.", "r²SCAN single point, 8 runs: from 37 s (15 atoms, 756 k-points) to 1.7 min (30 atoms, 450 k-points) on 16 vCPUs (AMD EPYC), summing to 8.2 min.", "Together these used 6.9 vCPU-hours.", "These runs were for 4 cuts of its faces together."]}}